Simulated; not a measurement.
{"formula": "Pb6S5", "space_group": "C2/m", "property": "orbital make-up of the electronic states", "method": {"name": "r²SCAN+rVV10, with Löwdin's projections of the states", "program": "our DFT code", "known_error": "In our tests on 61 crystals, our DFT code and VASP agreed within 0.05 eV on a centre and 1 point on a share nine times in ten, but another choice of orbitals often changes a share by 10 to 60% of itself, and typically moves a centre by 0.1 eV, or by 0.3 for an early metal's d and 0.7 for a metal's p."}, "notes": ["Our DFT code projects the states on free atoms' orbitals, made orthogonal by Löwdin's method, and our own script averages over energy, so counts and shares are approximate.", "A shell's centre is the mean energy of the middle 80% of its filled states, over all its element's atoms, and its marks are the means around their 10% and 90% points. Its count includes its share of the bonds, so a formally empty shell has one too.", "Energies are from the Fermi level, and states are counted down to −17 eV. A shell may have gaps between its marks, so its centre is a mean and needn't be a level. Weight in a distant band can pull a mark far out, and the centre too.", "Densities of states are of both spins, and are converged to about 5%, except beside narrow peaks and in dips. Those at the Fermi level are averaged over about 0.1 eV, so beside a steep edge they take in its tail.", "The rest of the states lies in shells that aren't named, such as most elements' outer s, or in no orbital, as between the atoms.", "These states are calculated without spin–orbit coupling, which would split Pb 6p."], "structure": {"cell": {"a": 7.131, "b": 12.358, "c": 7.203, "beta": 109.28}, "sites": [["Pb", "4i", 0.2595, 0, 0.748], ["Pb", "8j", 0.2384, 0.3404, 0.7402], ["S", "2a", 0, 0, 0], ["S", "4g", 0, 0.3262, 0], ["S", "4h", 0, 0.1658, 0.5]], "relaxed_in": "r²SCAN+rVV10", "starting_structure": "a calculated one from the Alexandria database"}, "values": {"filled_shells": {"Pb 6s": {"electrons_per_atom": 1.9, "centre_eV": -8.28, "lower_mark_eV": -10.5, "upper_mark_eV": -2.7}, "Pb 6p": {"electrons_per_atom": 1.6, "centre_eV": null, "lower_mark_eV": null, "upper_mark_eV": -1.1}, "S 3p": {"electrons_per_atom": 4.6, "centre_eV": -3.58, "lower_mark_eV": -6.8, "upper_mark_eV": -2.0}}, "states_at_the_fermi_level_per_eV_per_atom": 0.05, "mean_states_per_eV_per_atom_in_ranges_from_the_fermi_level": {"−1.5 to 0 eV": 0.13, "−0.3 to 0 eV": 0.087, "0 to 0.3 eV": 0.11, "0 to 1.5 eV": 0.39}, "shares_at_the_fermi_level_percent": {"Pb 6p": 71, "S 3p": 14, "Pb 6s": 6, "the rest": 9}, "states_at_the_fermi_level_per_eV_per_atom_of_its_element": {"Pb 6s": 0.005, "Pb 6p": 0.065, "S 3p": 0.015}}, "ground_state": {"method": "r²SCAN+rVV10", "program": "our DFT code", "energy_above_hull_meV_per_atom": 100, "magnetic_order": "none"}, "notes_on_the_results": {"notes": ["Part of Pb 6p lies far down, among the s bands, which pull its lower mark down to −13.0 eV, and can pull its centre too, which comes out at −4.62 eV, so neither is given as a value.", "Within 1.5 eV of the Fermi level the density of states, per eV and atom and averaged over about 0.1 eV, is highest (0.57) at +1.10 eV. Within 1.5 eV of the Fermi level it is lowest (0.002) at −1.15 eV.", "The remaining notes are on the crystal's structure and ground state.", "Spin–orbit coupling takes the ground state's density of states at the Fermi level from 0.05 to 0.11 per eV per atom."]}, "run_times": {"this_property": ["Our DFT code, r²SCAN+rVV10 single point with density of states (11 atoms, 6×6×6 k-mesh, 1,210-point k-mesh for the density of states): 42 s on 16 vCPUs (AMD EPYC)."]}}